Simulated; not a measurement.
{"formula": "C3H12F3N", "space_group": "Pnma", "property": "spin–orbit splittings at the band edges", "method": {"name": "r²SCAN with spin–orbit coupling", "program": "dft", "known_error": "In our tests on 11 semiconductors with no atom heavier than tellurium, r²SCAN's split-off energies were typically 5% under the measured ones (in Carrier and Wei, arXiv:cond-mat/0403409), while its gaps are usually too narrow, and its spin splittings have had only one test against measurement (Sakano et al., arXiv:1205.3005)."}, "notes": ["The bands, and so the gap, were made self-consistent with spin–orbit coupling, with no atom moved.", "The crystal has an inversion, which with time reversal keeps every level twofold, so no band's spins are split.", "Coordinates of k are in the reciprocal axes of the conventional cell.", "The remaining notes are on the crystal's structure and ground state.", "In a crystal of molecules, the gap in r²SCAN+rVV10 was typically 35 to 45% narrower than by G₀W₀ in our tests."], "structure": {"cell": {"a": 10.406, "b": 9.217, "c": 6.206}, "sites": [["C", "4c", 0.0778, 0.25, 0.0377], ["C", "8d", 0.0673, 0.6176, 0.7197], ["H", "4c", 0.0047, 0.25, 0.912], ["H", "4c", 0.0827, 0.25, 0.3703], ["H", "8d", -0.0062, 0.023, 0.2596], ["H", "8d", 0.1088, 0.6193, 0.5588], ["H", "8d", 0.1433, 0.6183, 0.8399], ["H", "8d", 0.1369, 0.1529, 0.0261], ["H", "8d", 0.2487, 0.6382, 0.163], ["N", "4c", 0.0124, 0.25, 0.2507], ["F", "4c", 0.1812, 0.25, 0.5745], ["F", "8d", 0.1928, 0.5641, 0.2309]], "relaxed_in": "r²SCAN+rVV10", "starting_structure": "a calculated one from the Materials Project"}, "values": {"r²SCAN_gap_without_the_coupling_eV": 8.2, "r²SCAN_gap_with_the_coupling_eV": 8.2, "valence_top_at": "zone-boundary point k = (0.5, 0, 0)", "conduction_bottom_at": "Γ", "valence_spin_splitting_meV": 0, "valence_spin_splitting_coefficient_α_eV_Å": 0, "conduction_spin_splitting_meV": 0, "conduction_spin_splitting_coefficient_α_eV_Å": 0}, "ground_state": {"method": "r²SCAN+rVV10", "program": "dft", "energy_above_hull_meV_per_atom": 80, "magnetic_order": "none"}, "notes_on_the_results": {"notes": ["Without the coupling, neither edge is a threefold level that lies clear of the other bands, so no split-off energy is given."]}, "run_times": {"this_property": ["r²SCAN single point, 2 runs (76 atoms): 9 s (16 k-points) and 17 s (60 k-points) on 16 vCPUs (Intel Xeon).", "r²SCAN single point with band energies, 2 runs (76 atoms, 16 k-points): 16 s (bands at 15 k-points) and 26 s (bands at 55 k-points) on 16 vCPUs (Intel Xeon).", "r²SCAN+SOC single point with band energies (76 atoms, 16 k-points, with a search for the band edges over many further k-points): 38 s on 16 vCPUs (Intel Xeon).", "Together these used 28 vCPU-minutes."]}}